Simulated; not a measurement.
{"series": "Exchange of hydroxide, oxide or water for C₆H₆O₂, to give Ta(V) with 2 × catecholate, at a net charge of q", "what_changes": "the net charge q, by protons", "about": "These values are gathered from the members' own records, and the series may have further members that aren't given here. A pair of members is compared in the methods that have both. The methods disagree on it if two put it in opposite orders, each by more than any stated margin, and it's otherwise too close to tell if one is within that margin. Signs are counted likewise. A percentage is null where the mean size is within the margin. Agreement between methods doesn't show that they're right.", "quantities": [{"quantity": "log₁₀ K of exchange, with 12 outer waters", "methods_and_checks": ["Single points in def2-TZVPD and SMD water, with any CCSD(T) in a local approximation (DLPNO) and near its basis limit, on B3LYP-D4's structures and vibrations of the lowest forms that a learned potential proposed, at 25 °C. Any CCSD(T) has ωB97M-V's outer waters. All methods share their arrangements, which scatter by about 6 kJ/mol a solute, so small differences between members may be chance. We found too few measured constants of this sort to check it. As a rough guide, this is the check of our binding constants. Against 553 binding constants that were measured, or follow from measured constants, ωB97M-V's values with 12 outer waters were 2.5 powers of ten off on average (50% of their mean size), with a mean error of +1.8."], "members": [{"member": "q = 0", "note": "[Ta(C₆H₄O₂)(OH)₃(H₂O)] + C₆H₆O₂ ⇌ [Ta(C₆H₄O₂)₂(OH)(H₂O)₂] + H₂O.", "ωB97M-V": 3.1, "PBE0-D3(BJ)": 2.4, "r²SCAN-D4": 2.2}, {"member": "q = −1", "note": "[TaO(C₆H₄O₂)(OH)₂(H₂O)]⁻ + C₆H₆O₂ ⇌ [Ta(C₆H₄O₂)₂(OH)₂]⁻ + 2 H₂O.", "ωB97M-V": 5.8, "PBE0-D3(BJ)": 8.0, "r²SCAN-D4": 6.8}], "agreement": {"margin": 0.5, "all methods": {"on_each_member's_sign": {"agree": 2, "disagree": 0}, "on_each_pair's_order": {"agree": 1, "disagree": 0}}, "PBE0-D3(BJ) against ωB97M-V": {"on_each_member's_sign": {"agree": 2, "disagree": 0}, "on_each_pair's_order": {"agree": 1, "disagree": 0}, "mean_difference": 0.75, "mean_absolute_difference_as_percent_of_the_mean_size": 32.6, "mean_absolute_difference_in_changes_between_members_as_percent_of_their_mean_size": 107.4}, "r²SCAN-D4 against ωB97M-V": {"on_each_member's_sign": {"agree": 2, "disagree": 0}, "on_each_pair's_order": {"agree": 1, "disagree": 0}, "mean_difference": 0.05, "mean_absolute_difference_as_percent_of_the_mean_size": 21.3, "mean_absolute_difference_in_changes_between_members_as_percent_of_their_mean_size": 70.4}}}, {"quantity": "log₁₀ K of exchange, with no outer waters", "methods_and_checks": ["Single points in def2-TZVPD and SMD water, with any CCSD(T) in a local approximation (DLPNO) and near its basis limit, on B3LYP-D4's structures and vibrations of the lowest forms that a learned potential proposed, at 25 °C. Each species' form was chosen by ωB97M-V, allowing for outer waters, and so needn't be its lowest without them, or in another method. We found too few measured constants of this sort to check it. As a rough guide, this is the check of our binding constants. Against 553 binding constants that were measured, or follow from measured constants, ωB97M-V's values with no outer waters were 9.3 powers of ten off on average (185% of their mean size), with a mean error of +9.3."], "members": [{"member": "q = 0", "note": "[Ta(C₆H₄O₂)(OH)₃(H₂O)] + C₆H₆O₂ ⇌ [Ta(C₆H₄O₂)₂(OH)(H₂O)₂] + H₂O.", "ωB97M-V": -1.1, "PBE0-D3(BJ)": -1.4, "r²SCAN-D4": -0.7, "LC-ωPBE-D3(BJ)": -1.6}, {"member": "q = −1", "note": "[TaO(C₆H₄O₂)(OH)₂(H₂O)]⁻ + C₆H₆O₂ ⇌ [Ta(C₆H₄O₂)₂(OH)₂]⁻ + 2 H₂O.", "ωB97M-V": 7.5, "PBE0-D3(BJ)": 8.2, "r²SCAN-D4": 8.3, "LC-ωPBE-D3(BJ)": 8.1}], "agreement": {"margin": 0.5, "all methods": {"on_each_member's_sign": {"agree": 2, "disagree": 0}, "on_each_pair's_order": {"agree": 1, "disagree": 0}}, "PBE0-D3(BJ) against ωB97M-V": {"on_each_member's_sign": {"agree": 2, "disagree": 0}, "on_each_pair's_order": {"agree": 1, "disagree": 0}, "mean_difference": 0.2, "mean_absolute_difference_as_percent_of_the_mean_size": 11.6, "mean_absolute_difference_in_changes_between_members_as_percent_of_their_mean_size": 11.6}, "r²SCAN-D4 against ωB97M-V": {"on_each_member's_sign": {"agree": 2, "disagree": 0}, "on_each_pair's_order": {"agree": 1, "disagree": 0}, "mean_difference": 0.6, "mean_absolute_difference_as_percent_of_the_mean_size": 14.0, "mean_absolute_difference_in_changes_between_members_as_percent_of_their_mean_size": 4.7}, "LC-ωPBE-D3(BJ) against ωB97M-V": {"on_each_member's_sign": {"agree": 2, "disagree": 0}, "on_each_pair's_order": {"agree": 1, "disagree": 0}, "mean_difference": 0.05, "mean_absolute_difference_as_percent_of_the_mean_size": 12.8, "mean_absolute_difference_in_changes_between_members_as_percent_of_their_mean_size": 12.8}}}, {"quantity": "the product's shortest bond from the centre to that ligand, in Å", "methods_and_checks": ["B3LYP-D4 in C-PCM water, with no outer waters. Each species' form was chosen by ωB97M-V, allowing for outer waters, and so needn't be its lowest without them, or in another method."], "members": [{"member": "q = 0", "note": "In [Ta(C₆H₄O₂)₂(OH)(H₂O)₂].", "B3LYP-D4": 2.033}, {"member": "q = −1", "note": "In [Ta(C₆H₄O₂)₂(OH)₂]⁻.", "B3LYP-D4": 2.04}]}]}